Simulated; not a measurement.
{"material": "amorphous Hf₀.₆Si₀.₄O₁.₂₂N₀.₅₂ on monolayer WSe₂", "family": "amorphous insulators on monolayer channels", "design": {"channel": "WSe2", "host": "Hf", "guest": "Si", "share": 0.4, "nitrogen": 0.3}, "what": "one cell of amorphous Hf₀.₆Si₀.₄O₁.₂₂N₀.₅₂", "formula": "Hf24N20O50Si16", "method": "Quenched from the melt with the learned potential PET-MAD, which also gave the vibrations, and relaxed with its cell in r²SCAN (our DFT code). The gap with vibrations is from one snapshot, so its difference from the gap at rest is noisy. A gap is at Γ. It passes over one filled level for every 20 anions, and up to as many empty ones that are spread over fewer than ten atoms. The optical permittivity is from r²SCAN in VASP.", "check_against_measurements": {"summary": "This method failed its check, against 20 barriers for holes by photoemission on MoS₂ and WS₂ of one or more layers. A change of insulator was 1.31 eV off (root mean square), where 0.5 was allowed and predicting no change gives 1.28. The values were 1.0 eV off, and the worst, one each of TiO₂ and ZnO, 2.5 eV. Three changes of channel on silica were 0.95 eV off, against 0.57. Six conduction edges by internal photoemission were from 0.4 eV too low to 1.4 eV too high. These figures are from before hydrogen was tethered to the anions in the melt. The channel's gap, which the barrier for electrons subtracts, is unchecked, as are the density, the permittivity and the bonds.", "properties": {}}, "caveats": ["By our own rule, a cell is partly crystallised if its cations' strongest Bragg peak is over half a perfect crystal's. Glassy ones have 0.15 to 0.4 of it, and some lie between.", "The hybrid's gaps of these glasses can miss those of real films by about 2 eV either way. Silica's is 9.9 eV against a measured 8.9 (Afanas'ev and Stesmans, 2000)."], "quench_ps": 13.8, "partly_crystallised": false, "density_g_cm3": 6.511, "optical_permittivity_zz": 3.91, "gap_ev": {"r2scan": 3.696, "hse06": 4.58, "dielectric_dependent_pbe0": 5.387, "dielectric_dependent_pbe0_with_vibrations": 5.028}, "cations": {"Hf": {"anions_around": 5.958, "median_bond_angstrom": 2.119}, "Si": {"anions_around": 4.062, "median_bond_angstrom": 1.673}}, "largest_force_left_ev_angstrom": 0.041, "structure_from_learned_potential": {"lattice_angstrom": [[11.422, 0.0, 0.0], [0.0, 11.422, 0.0], [0.0, 0.0, 11.422]], "sites_fractional": [["O", 0.4861, 0.97, 0.7463], ["Si", 0.0457, 0.9835, 0.276], ["O", 0.2932, 0.4122, 0.2601], ["N", 0.0189, 0.6305, 0.5472], ["N", 0.4142, 0.1468, 0.473], ["Si", 0.3153, 0.213, 0.9579], ["Si", 0.1238, 0.3936, 0.5074], ["Si", 0.7419, 0.9347, 0.9824], ["Hf", 0.3186, 0.8594, 0.675], ["O", 0.1303, 0.4226, 0.6504], ["Hf", 0.0578, 0.7903, 0.4473], ["O", 0.2278, 0.2611, 0.8528], ["N", 0.9191, 0.2408, 0.9877], ["O", 0.7384, 0.9741, 0.1228], ["O", 0.2785, 0.7551, 0.0637], ["O", 0.4515, 0.2376, 0.2718], ["Hf", 0.146, 0.438, 0.832], ["N", 0.5895, 0.9366, 0.9589], ["O", 0.6753, 0.7092, 0.6855], ["O", 0.9938, 0.1122, 0.275], ["Hf", 0.5329, 0.831, 0.405], ["Hf", 0.9096, 0.235, 0.375], ["Hf", 0.7687, 0.1826, 0.0887], ["O", 0.9872, 0.463, 0.9038], ["N", 0.9067, 0.8565, 0.5338], ["N", 0.3825, 0.1027, 0.8876], ["O", 0.1663, 0.7583, 0.3034], ["Hf", 0.5357, 0.3333, 0.1441], ["N", 0.3541, 0.7225, 0.7824], ["O", 0.587, 0.1533, 0.1108], ["Si", 0.2443, 0.5437, 0.3103], ["Hf", 0.6529, 0.493, 0.4534], ["O", 0.6876, 0.3455, 0.0589], ["O", 0.2526, 0.1391, 0.299], ["O", 0.3719, 0.9931, 0.1489], ["Si", 0.7111, 0.2027, 0.5012], ["N", 0.7511, 0.9839, 0.6912], ["Hf", 0.0373, 0.7035, 0.1783], ["N", 0.8078, 0.5712, 0.478], ["O", 0.9747, 0.863, 0.2532], ["Hf", 0.2844, 0.4667, 0.0763], ["O", 0.1272, 0.6164, 0.7816], ["O", 0.1625, 0.5621, 0.1879], ["O", 0.8067, 0.817, 0.9386], ["Si", 0.469, 0.4244, 0.6239], ["Hf", 0.2635, 0.0353, 0.4562], ["Hf", 0.8973, 0.667, 0.9287], ["Hf", 0.3166, 0.8161, 0.2221], ["N", 0.61, 0.4656, 0.6368], ["O", 0.9792, 0.6318, 0.3302], ["O", 0.4571, 0.4961, 0.1194], ["Si", 0.7083, 0.124, 0.7304], ["O", 0.8165, 0.2051, 0.7716], ["Hf", 0.4457, 0.1439, 0.655], ["Si", 0.9489, 0.5426, 0.4398], ["N", 0.2021, 0.786, 0.5634], ["O", 0.6698, 0.6447, 0.1382], ["O", 0.629, 0.2086, 0.3865], ["O", 0.5258, 0.5655, 0.853], ["O", 0.0547, 0.7276, 0.9918], ["O", 0.5522, 0.0104, 0.3212], ["O", 0.2094, 0.8969, 0.8277], ["O", 0.1356, 0.3774, 0.0246], ["Hf", 0.1876, 0.6161, 0.6135], ["Hf", 0.5335, 0.6222, 0.2335], ["O", 0.2297, 0.1544, 0.0593], ["N", 0.2763, 0.044, 0.6381], ["N", 0.9955, 0.3985, 0.4333], ["O", 0.8916, 0.6388, 0.1051], ["O", 0.6295, 0.4488, 0.2657], ["Si", 0.9106, 0.1496, 0.8688], ["O", 0.8596, 0.6243, 0.759], ["Hf", 0.5551, 0.9676, 0.1432], ["Si", 0.8081, 0.9682, 0.5466], ["O", 0.6787, 0.8946, 0.5007], ["O", 0.7608, 0.5419, 0.9398], ["Si", 0.2571, 0.0753, 0.1716], ["O", 0.1012, 0.9703, 0.41], ["O", 0.9239, 0.4213, 0.1319], ["O", 0.4183, 0.3079, 0.6875], ["O", 0.3511, 0.9046, 0.3853], ["Si", 0.3933, 0.5846, 0.8108], ["O", 0.3717, 0.5225, 0.6771], ["N", 0.0272, 0.0949, 0.8072], ["Hf", 0.7644, 0.5056, 0.1142], ["N", 0.8266, 0.1047, 0.484], ["Si", 0.9875, 0.3687, 0.0188], ["O", 0.1586, 0.9703, 0.1838], ["O", 0.8126, 0.0546, 0.9386], ["O", 0.386, 0.3136, 0.0298], ["O", 0.4549, 0.4065, 0.4804], ["O", 0.4673, 0.8393, 0.5711], ["Hf", 0.6792, 0.5563, 0.7762], ["Hf", 0.1919, 0.0735, 0.7986], ["Si", 0.5132, 0.034, 0.8774], ["Hf", 0.2139, 0.7362, 0.9042], ["O", 0.774, 0.3283, 0.4775], ["Hf", 0.6144, 0.8679, 0.6695], ["N", 0.2907, 0.5301, 0.9093], ["O", 0.3499, 0.6373, 0.2865], ["O", 0.1866, 0.266, 0.4859], ["N", 0.5758, 0.6546, 0.4065], ["O", 0.6061, 0.1347, 0.8332], ["Si", 0.5125, 0.1397, 0.362], ["Hf", 0.3332, 0.3073, 0.3968], ["O", 0.8074, 0.2393, 0.2417], ["N", 0.625, 0.172, 0.616], ["Hf", 0.851, 0.6951, 0.5989], ["N", 0.216, 0.5048, 0.4524], ["N", 0.5015, 0.8067, 0.2208]]}, "structure_after_r2scan": {"lattice_angstrom": [[11.691, 0.052, 0.03], [0.052, 11.074, -0.098], [0.03, -0.098, 11.452]], "sites_fractional": [["O", 0.4911, 0.9723, 0.7414], ["Si", 0.057, 0.9827, 0.283], ["O", 0.2916, 0.4225, 0.2581], ["N", 0.0171, 0.6275, 0.5486], ["N", 0.4166, 0.152, 0.475], ["Si", 0.3152, 0.206, 0.9591], ["Si", 0.1241, 0.3852, 0.5087], ["Si", 0.7418, 0.9297, 0.9742], ["Hf", 0.32, 0.8591, 0.6743], ["O", 0.1326, 0.4146, 0.6521], ["Hf", 0.0571, 0.7892, 0.4545], ["O", 0.2314, 0.2583, 0.854], ["N", 0.9188, 0.2393, 0.9883], ["O", 0.7371, 0.9714, 0.1152], ["O", 0.2732, 0.76, 0.0685], ["O", 0.4542, 0.246, 0.2742], ["Hf", 0.1463, 0.4364, 0.836], ["N", 0.5932, 0.9325, 0.9525], ["O", 0.6815, 0.7093, 0.6906], ["O", 0.9999, 0.112, 0.2766], ["Hf", 0.5297, 0.8371, 0.4048], ["Hf", 0.905, 0.2321, 0.3735], ["Hf", 0.7678, 0.1781, 0.0846], ["O", 0.9881, 0.4667, 0.9093], ["N", 0.9048, 0.8549, 0.5344], ["N", 0.388, 0.0995, 0.8872], ["O", 0.1721, 0.7223, 0.3204], ["Hf", 0.5363, 0.3326, 0.1413], ["N", 0.3545, 0.7328, 0.7961], ["O", 0.5863, 0.1515, 0.1105], ["Si", 0.2325, 0.5666, 0.3119], ["Hf", 0.6538, 0.4945, 0.451], ["O", 0.6872, 0.3427, 0.0565], ["O", 0.2568, 0.1508, 0.2941], ["O", 0.3771, 0.9968, 0.148], ["Si", 0.7093, 0.2059, 0.5009], ["N", 0.7481, 0.9844, 0.6891], ["Hf", 0.0304, 0.6909, 0.1777], ["N", 0.8086, 0.5701, 0.4784], ["O", 0.992, 0.8556, 0.2634], ["Hf", 0.2863, 0.4677, 0.0787], ["O", 0.1272, 0.6168, 0.7844], ["O", 0.1607, 0.5612, 0.1802], ["O", 0.8088, 0.8102, 0.9299], ["Si", 0.469, 0.4334, 0.6211], ["Hf", 0.2622, 0.052, 0.4612], ["Hf", 0.902, 0.6545, 0.9254], ["Hf", 0.3174, 0.8151, 0.2281], ["N", 0.608, 0.4708, 0.6326], ["O", 0.976, 0.6186, 0.3286], ["O", 0.4569, 0.497, 0.1139], ["Si", 0.7058, 0.1288, 0.73], ["O", 0.8112, 0.2122, 0.773], ["Hf", 0.449, 0.1481, 0.6561], ["Si", 0.9472, 0.5362, 0.4423], ["N", 0.1993, 0.7837, 0.5703], ["O", 0.6665, 0.6465, 0.1335], ["O", 0.6265, 0.2172, 0.3891], ["O", 0.5245, 0.5663, 0.849], ["O", 0.0542, 0.7188, 0.9946], ["O", 0.5533, 0.0141, 0.318], ["O", 0.202, 0.902, 0.8275], ["O", 0.1348, 0.3763, 0.0224], ["Hf", 0.1832, 0.6107, 0.6158], ["Hf", 0.5338, 0.6218, 0.2309], ["O", 0.2256, 0.143, 0.053], ["N", 0.2806, 0.0488, 0.6403], ["N", 0.9967, 0.3888, 0.4393], ["O", 0.8844, 0.6441, 0.1038], ["O", 0.6289, 0.4472, 0.2626], ["Si", 0.9071, 0.1523, 0.8639], ["O", 0.8588, 0.6103, 0.758], ["Hf", 0.5547, 0.9655, 0.1385], ["Si", 0.8046, 0.9668, 0.5458], ["O", 0.6768, 0.8942, 0.4985], ["O", 0.761, 0.536, 0.9399], ["Si", 0.2616, 0.0763, 0.1714], ["O", 0.107, 0.9717, 0.4168], ["O", 0.927, 0.4249, 0.1357], ["O", 0.4221, 0.3164, 0.6904], ["O", 0.3466, 0.9112, 0.3873], ["Si", 0.3924, 0.5888, 0.8135], ["O", 0.3716, 0.5339, 0.6745], ["N", 0.0226, 0.1039, 0.7947], ["Hf", 0.7636, 0.5055, 0.1134], ["N", 0.821, 0.1033, 0.4802], ["Si", 0.9897, 0.3685, 0.0224], ["O", 0.1705, 0.9646, 0.1952], ["O", 0.8128, 0.052, 0.9319], ["O", 0.3804, 0.3065, 0.0375], ["O", 0.4524, 0.4155, 0.4791], ["O", 0.4661, 0.8334, 0.5708], ["Hf", 0.6779, 0.5522, 0.7777], ["Hf", 0.1839, 0.0791, 0.7945], ["Si", 0.5169, 0.0336, 0.8749], ["Hf", 0.2109, 0.7424, 0.9092], ["O", 0.775, 0.3316, 0.4749], ["Hf", 0.6135, 0.8664, 0.665], ["N", 0.2913, 0.5273, 0.9074], ["O", 0.3542, 0.6375, 0.2837], ["O", 0.1933, 0.2565, 0.4855], ["N", 0.5787, 0.658, 0.4029], ["O", 0.606, 0.1395, 0.8335], ["Si", 0.5125, 0.1468, 0.3638], ["Hf", 0.3304, 0.3214, 0.392], ["O", 0.8079, 0.2334, 0.2376], ["N", 0.6253, 0.1782, 0.6161], ["Hf", 0.852, 0.6917, 0.6033], ["N", 0.2129, 0.4987, 0.4508], ["N", 0.4966, 0.8074, 0.2206]]}, "run_times": ["r²SCAN and HSE06 on the channel in our DFT code, 2 runs (3 to 12 atoms): 24 to 45 s each on 16 vCPUs (AMD EPYC, Intel Xeon).", "melt, quench and vibrations of the glass with PET-MAD, 6 runs (110 atoms): 1,594 to 2,235 s each on 4 vCPUs (AMD EPYC).", "r²SCAN relaxation of the glass in our DFT code, 6 runs (110 atoms): 132 to 493 s each on 16 vCPUs (AMD EPYC, Intel Xeon).", "levels of the glass in our DFT code, once with HSE06 and twice with dielectric-dependent PBE0, 6 runs (110 atoms): 408 to 631 s each on 16 vCPUs (AMD EPYC, Intel Xeon).", "melt and quench of the film with PET-MAD, 16 runs (143 atoms): 850 to 3,036 s each on 4 vCPUs (AMD EPYC, Intel Xeon).", "relaxation of the sheet on the film with PET-MAD and D3, 16 runs (179 atoms): 401 to 699 s each on 4 vCPUs (AMD EPYC).", "r²SCAN+rVV10 relaxation of the stack in our DFT code, 16 runs (179 atoms): 106 to 358 s each on 16 vCPUs (AMD EPYC, Intel Xeon)."]}